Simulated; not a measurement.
{"formula": "Nb5Rh4Zn", "space_group": "P4/mmm", "property": "Bader charges", "method": {"name": "r²SCAN, with Bader's analysis of the density", "program": "our DFT code", "known_error": "In our tests on over 100 crystals, our DFT code's and VASP's mean charges of an element differed by 0.01 e in the median, and by about 0.3 e at most, in perchlorates, where our DFT code's match a calculation with all the electrons."}, "notes": ["Sites are numbered by element in the order of the structure's list, and are given only where an element's atoms differ by 0.05 e or more.", "A Bader charge is not an oxidation state: in a salt it's usually smaller, and in an alloy it also counts how the atoms share the space.", "Our own script averages the atoms' charges, and gives any maximum of the density on a bond between two like atoms of a non-metal or metalloid to those atoms.", "Electrons between the atoms, as in an electride, count as an atom's unless the density has a maximum there."], "values": {"mean_charges_e": {"Nb": 0.95, "Rh": -1.04, "Zn": -0.59}, "charges_of_unlike_sites_e": {"Nb1": 1.03, "Nb2": 1.04, "Nb3": 0.81}, "mean_basin_volumes_Å3": {"Nb": 14.1, "Rh": 17.6, "Zn": 15.7}}, "structure": {"cell": {"a": 2.849, "c": 19.316}, "sites": [["Nb", "1a", 0, 0, 0], ["Nb", "2g", 0, 0, 0.1997], ["Nb", "2g", 0, 0, 0.3977], ["Rh", "2h", 0.5, 0.5, 0.0992], ["Rh", "2h", 0.5, 0.5, 0.2987], ["Zn", "1d", 0.5, 0.5, 0.5]], "relaxed_in": "r²SCAN", "starting_structure": "a calculated one from the Alexandria database"}, "ground_state": {"method": "r²SCAN", "program": "our DFT code", "energy_above_hull_meV_per_atom": 84, "magnetic_order": "none"}, "run_times": {"this_property": ["Our DFT code, r²SCAN single point with Bader charges (10 atoms, 576 k-points): 21 s on 4 vCPUs (AMD EPYC)."]}}